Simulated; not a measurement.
{"formula": "CsRbSn2Bi2", "space_group": "P3m1", "property": "Bader charges", "method": {"name": "r²SCAN+rVV10, with Bader's analysis of the density", "program": "our DFT code", "known_error": "In our tests on over 100 crystals, our DFT code's and VASP's mean charges of an element differed by 0.01 e in the median, and by about 0.3 e at most, in perchlorates, where our DFT code's match a calculation with all the electrons."}, "notes": ["A Bader charge is not an oxidation state: in a salt it's usually smaller, and in an alloy it also counts how the atoms share the space.", "Our own script averages the atoms' charges, and gives any maximum of the density on a bond between two like atoms of a non-metal or metalloid to those atoms.", "The values leave out spin–orbit coupling.", "The remaining notes are on the crystal's structure and ground state.", "The ground state's two gaps alone don't show whether spin–orbit coupling has inverted the bands.", "Without spin–orbit coupling, the gap in r²SCAN+rVV10 of a compound of Pb, Bi or Po can be far wider than the real one, as it is in PbTe and Bi₂Te₃."], "values": {"mean_charges_e": {"Cs": 0.68, "Rb": 0.72, "Sn": -0.11, "Bi": -0.6}, "mean_basin_volumes_Å3": {"Cs": 41.9, "Rb": 31.8, "Sn": 41.4, "Bi": 46.0}}, "structure": {"cell": {"a": 4.553, "c": 13.837}, "sites": [["Cs", "1a", 0, 0, 0], ["Rb", "1b", "1/3", "2/3", 0.4998], ["Sn", "1c", "2/3", "1/3", 0.3062], ["Sn", "1c", "2/3", "1/3", 0.7926], ["Bi", "1a", 0, 0, 0.6884], ["Bi", "1b", "1/3", "2/3", 0.2019]], "relaxed_in": "r²SCAN+rVV10", "starting_structure": "a calculated one from the Open Quantum Materials Database"}, "ground_state": {"method": "r²SCAN+rVV10", "program": "our DFT code", "energy_above_hull_meV_per_atom": 6, "magnetic_order": "none"}, "run_times": {"this_property": ["Our DFT code, r²SCAN+rVV10 single point with Bader charges (6 atoms, 192 k-points): 33 s on 4 vCPUs (Intel Xeon)."]}}